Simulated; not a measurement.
{"formula": "Rb3VS4", "space_group": "Pnma", "property": "band gap", "method": {"name": "HSE06, without phonons or spin–orbit coupling, but for the values that name the coupling", "program": "dft", "known_error": "We have no test on such crystals, and in our tests on other compounds of early transition metals HSE06 was usually wider than the measured gap, mostly an edge of absorption, by 0.4 to 1.0 eV."}, "structure": {"cell": {"a": 9.376, "b": 10.86, "c": 9.349}, "sites": [["Rb", "4c", 0.1463, 0.25, 0.0904], ["Rb", "8d", 0.0462, 0.5412, 0.2922], ["V", "4c", 0.2194, 0.25, 0.518], ["S", "4c", 0.0065, 0.25, 0.4298], ["S", "4c", 0.2056, 0.25, 0.7469], ["S", "8d", 0.1707, 0.5865, 0.9512]], "relaxed_in": "r²SCAN+rVV10", "starting_structure": "a measured one from the Crystallography Open Database"}, "values": {"band_gap_eV": 2.73, "gap_type": "direct", "valence_top_at": "Γ", "conduction_bottom_at": "Γ", "least_direct_gap_eV": 2.73, "band_gap_with_spin_orbit_eV": 2.73}, "ground_state": {"method": "r²SCAN+rVV10", "program": "dft", "energy_above_hull_meV_per_atom": 0, "band_gap_eV": 1.97, "magnetic_order": "none"}, "notes_on_the_results": {"notes": ["Spin–orbit coupling doesn't change the gap in r²SCAN on this structure, and so is taken not to change HSE06's."]}, "run_times": {"this_property": ["HSE06 single point with band energies (32 atoms, 8 k-points, bands at 5 k-points): 42 s on 32 vCPUs (AMD EPYC).", "r²SCAN single point, 2 runs (32 atoms): 12 s (3×3×3 k-mesh) and 24 s (54 k-points) on 16 vCPUs (AMD EPYC).", "r²SCAN single point with band energies, 2 runs (32 atoms, 3×3×3 k-mesh): 15 s (bands at 4 k-points) and 29 s (bands at 47 k-points) on 16 vCPUs (AMD EPYC).", "r²SCAN+SOC single point with band energies (32 atoms, 3×3×3 k-mesh, with a search for the band edges over many further k-points): 63 s on 16 vCPUs (AMD EPYC).", "Together these used 61 vCPU-minutes.", "Of these, the runs added for a study of the band edges with spin–orbit coupling (methods run: r²SCAN, r²SCAN+SOC) used 38 vCPU-minutes.", "A calculation may also rest on runs that weren't added for it."]}}